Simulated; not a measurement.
{"formula": "TlGaCr2O8", "space_group": "P-3m1", "property": "spin–orbit splittings at the band edges", "method": {"name": "r²SCAN with spin–orbit coupling", "program": "dft", "known_error": "In our tests on 11 semiconductors with no atom heavier than tellurium, r²SCAN's split-off energies were typically 5% under the measured ones (in Carrier and Wei, arXiv:cond-mat/0403409), while its gaps are usually too narrow, and its spin splittings have had only one test against measurement (Sakano et al., arXiv:1205.3005)."}, "notes": ["The bands, and so the gap, were made self-consistent with spin–orbit coupling, with no atom moved.", "The crystal has an inversion, which with time reversal keeps every level twofold, so no band's spins are split.", "Coordinates of k are in the reciprocal axes of the conventional cell.", "The remaining notes are on the crystal's structure and ground state.", "In a chromate or an alkali metal's vanadate, the gap in r²SCAN can be too wide, as four were by 15 to 23% in our tests."], "values": {"r²SCAN_gap_without_the_coupling_eV": 2.82, "r²SCAN_gap_with_the_coupling_eV": 2.81, "valence_top_at": "Γ", "conduction_bottom_at": "near k = (0.42, 0, 0.25)", "valence_spin_splitting_meV": 0, "valence_spin_splitting_coefficient_α_eV_Å": 0, "conduction_spin_splitting_meV": 0, "conduction_spin_splitting_coefficient_α_eV_Å": 0}, "structure": {"cell": {"a": 5.404, "c": 7.384}, "sites": [["Tl", "1a", 0, 0, 0], ["Ga", "1b", 0, 0, 0.5], ["Cr", "2d", "1/3", "2/3", 0.2713], ["O", "2d", "1/3", "2/3", 0.0547], ["O", "6i", 0.1658, 0.8342, 0.3411]], "relaxed_in": "r²SCAN", "starting_structure": "a calculated one from the Alexandria database"}, "ground_state": {"method": "r²SCAN", "program": "dft", "energy_above_hull_meV_per_atom": 13, "magnetic_order": "none"}, "notes_on_the_results": {"notes": ["Without the coupling, neither edge is a threefold level that lies clear of the other bands, so no split-off energy is given.", "The remaining notes are on the crystal's structure and ground state.", "The crystal lies 13 meV per atom above another structure of this formula, one from our own calculations in space group C2/m."]}, "run_times": {"this_property": ["r²SCAN+SOC single point with band energies (12 atoms, 75 k-points, with a search for the band edges over many further k-points): 7 s on 16 vCPUs (Intel Xeon)."]}}